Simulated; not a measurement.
{"formula": "Fe4O2(O3)(AsO4)3(O2)2", "space_group": "Cmm2", "property": "relaxed structure and formation energy", "method": {"name": "r²SCAN+U (U = 2.5 eV on Fe)", "program": "dft", "known_error": "On oxides and halides with a U in our tests, it missed measured formation enthalpies by 0.03 eV per atom and volumes by 1% on average. Its competing phases and elements may have used any of our builds. Put on one zero, their energies agreed within 0.13 meV per atom in nine of ten, but about one magnetic run in fifty ended in another state."}, "notes": ["The hull is built from a list of measured and predicted phases of these elements, in the same method. Most of those were relaxed by a learned potential and then loosely by DFT, which in a few left the potential's cell as it was.", "The energies of the metals with a U, and of O₂, F₂ and Cl₂, each have a shift that is fitted to measured formation enthalpies.", "A label such as Fe1 counts that element's sites, in the structure's order.", "The formation energy is relative to Fe's fitted energy, black As (not its usual form) and O₂'s fitted energy.", "Our list of phases has no other structure of this formula, so none was compared.", "Its gap is called direct or indirect in the zone of the magnetic cell, which is twice as large as the crystal's primitive cell and folds its bands.", "In our tests on oxides, the gap in r²SCAN with a U missed measured ones by 0.5 eV on average, and was about as often too wide as too narrow.", "r²SCAN+U can choose the wrong magnetic order, or give one to a crystal that really has none."], "caution": "Some of these results are doubtful; see the notes after them.", "structure": {"cell": {"a": 11.324, "b": 11.862, "c": 7.765}, "sites": [["Fe", "4d", 0.1924, 0, 0], ["Fe", "4e", 0, 0.1343, 0.2957], ["As", "2a", 0, 0, 0.6612], ["As", "4c", 0.25, 0.25, 0.1416], ["O", "2b", 0, 0.5, 0.2468], ["O", "4d", 0.092, 0, 0.1906], ["O", "4d", 0.1208, 0, 0.7855], ["O", "4d", 0.405, 0, 0.3306], ["O", "4e", 0, 0.1147, 0.5347], ["O", "4e", 0, 0.2393, 0.8838], ["O", "4e", 0, 0.3219, 0.7937], ["O", "8f", 0.1287, 0.2337, 0.2624], ["O", "8f", 0.2275, 0.3636, 0.0143]], "relaxed_in": "r²SCAN+U (U = 2.5 eV on Fe)", "before_relaxation": {"source": "a calculated one from the Alexandria database", "space_group": "Cmm2", "cell": {"a": 11.46, "b": 12.043, "c": 7.856}, "sites": [["Fe", "4d", 0.1921, 0, 0], ["Fe", "4e", 0, 0.1332, 0.2935], ["As", "2a", 0, 0, 0.6594], ["As", "4c", 0.25, 0.25, 0.1415], ["O", "2b", 0, 0.5, 0.2942], ["O", "4d", 0.0942, 0, 0.1955], ["O", "4d", 0.1211, 0, 0.7855], ["O", "4d", 0.404, 0, 0.3785], ["O", "4e", 0, 0.1159, 0.5339], ["O", "4e", 0, 0.2864, 0.8258], ["O", "4e", 0, 0.3705, 0.7377], ["O", "8f", 0.127, 0.2345, 0.2617], ["O", "8f", 0.2277, 0.3643, 0.0135]]}}, "values": {"formation_energy_eV_per_atom": -1.037, "energy_above_hull_meV_per_atom": 107, "band_gap_eV": 1.18, "gap_is_direct": true, "least_direct_gap_eV": 1.18, "density_g_per_cm3": 2.5, "volume_Å3_per_atom": 18.62, "magnetic_order": "antiferromagnetic", "kind_of_order_is_decided_in_this_method": false, "net_moment_μB_per_formula_unit": 0.0, "dimensions_of_bonding": 3, "is_polar": true, "nearest_neighbours_Å": {"O–O": 1.2, "As–O": 1.67, "Fe–O": 1.85}, "neighbours": {"Fe1": "4 O (1 at 1.85, 2 at 1.86 and 1 at 1.87 Å) [FeO₄ tetrahedron, angles 104 to 121°]", "Fe2": "5 O (1 at 1.87, 2 at 1.89 and 2 at 2.07 Å) [distorted FeO₅ square pyramid]", "As1 and As2": "4 O at 1.67 to 1.69 Å [AsO₄ tetrahedron]", "O1": "2 O at 1.26 Å (118° apart)", "O2": "3 Fe (1 at 1.87 and 2 at 2.07 Å)", "O3, O5, O8 and O9": "1 As at 1.67 to 1.69 Å and 1 Fe at 1.85 to 1.89 Å (As–O–Fe 131 to 151°)", "O4, O6 and O7": "1 O at 1.20 to 1.26 Å"}, "shortest_distances_of_other_pairs_Å": {"Fe–Fe": 3.19}, "lowest_mixture_of_other_formulas": [{"formula": "FeAsO4", "space_group": "Pbcn", "share_of_atoms": 0.643, "formation_energy_eV_per_atom": -1.542, "structure_is_from": "our own calculations"}, {"formula": "O2", "share_of_atoms": 0.268}, {"formula": "Fe2O3", "space_group": "R-3c", "share_of_atoms": 0.089, "formation_energy_eV_per_atom": -1.703, "structure_is_from": "the Materials Project"}], "energy_above_that_mixture_meV_per_atom": 107}, "notes_on_the_results": {"notes": ["DFT reaches this structure both by itself and after a learned potential has taken the relaxation's first steps. No distortion of lower symmetry was looked for, except any that an order of spins or orbitals brings, so the crystal may be unstable against one.", "The crystal's relaxation moved far from the starting structure.", "Through its 4 O, Fe1 shares corners with 2 Fe (Fe–O–Fe 128°) and 3 As. Through its 5 O, Fe2 shares an edge with 1 Fe, and corners with 2 Fe (Fe–O–Fe 128°) and 3 As. Through its 4 O, each As shares corners with 4 Fe.", "The FeAsO₄ in the mixture lies 3 meV per atom below a measured form, which is in space group P2_1/c (COD 1544550).", "The crystal holds O₂ or O₃ units that are hardly reduced. They gain from oxygen's fitted energy without having reacted, so it looks more stable than it is.", "The magnetic order is undecided, since the lowest states are too close to rank with confidence.", "Occupations of the d shells' natural orbitals, out of 1 for each spin, with U = 2.5 eV on Fe: Fe1, majority 0.99 × 4, 0.97 and minority 0.24, 0.20, 0.19, 0.12, 0.11; Fe2, majority 1.00, 0.99 × 4 and minority 0.22, 0.19, 0.15 × 2, 0.10."]}, "run_times": {"relaxation_and_ground_state": ["The learned potential PET-OMat, first guess at the structure, which DFT may not use (28 atoms): 12 s on 4 vCPUs (AMD EPYC).", "r²SCAN+U single point, 5 runs (28 atoms): from 26 s (3×3×3 k-mesh, light settings) to 61 s (3×3×3 k-mesh, spin-polarised) on 4 vCPUs (AMD EPYC), summing to 3.5 min.", "r²SCAN+U single point, 19 runs (spin-polarised): from 8 s (56 atoms, 8 k-points, light settings) to 24 s (28 atoms, 3×3×3 k-mesh, light settings) on 16 vCPUs (AMD EPYC), summing to 5.4 min.", "r²SCAN+U search for the lowest filling of the orbitals (28 atoms, 8 k-points, spin-polarised, light settings): 5.3 min on 4 vCPUs (AMD EPYC).", "r²SCAN+U relaxation, 7 runs (spin-polarised): from 42 s (28 atoms, 96 k-points, 2 steps) to 10 min (28 atoms, 36 k-points, 28 steps) on 16 vCPUs (AMD EPYC), summing to 19 min.", "r²SCAN+U single point with band energies, 2 runs (56 atoms, 54 k-points, spin-polarised): 2.6 min (bands at 45 k-points) and 3.1 min (bands at 48 k-points) on 16 vCPUs (AMD EPYC).", "Together these used 8.6 vCPU-hours."]}}